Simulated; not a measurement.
{"series": "Monolayers with Ca as an adatom", "what_changes": "the host", "about": "These values are gathered from the members' own records, and the series may have further members that aren't given here. A pair of members is compared in the methods that have both. The methods disagree on it if two put it in opposite orders, each by more than any stated margin, and it's otherwise too close to tell if one is within that margin. Signs are counted likewise. A percentage is null where the mean size is within the margin. Agreement between methods doesn't show that they're right.", "quantities": [{"quantity": "the neutral defect's formation energy, with every element from its own phase, in eV", "methods_and_checks": ["Plane-wave DFT, of single defects or pairs in free-standing monolayers, in cells of 72 to 252 sites at Γ, with no spin–orbit coupling. Each charge's lowest shape and spin was searched for, and charged cells are corrected to a lone defect. HSE06, r²SCAN+rVV10 and rev-vdW-DF2 are relaxed on their own lattices. The screened hybrid, whose exact exchange follows the sheet's screening, is a single point on HSE06's structure. X_Y is X on a site of Y, v a vacancy, ad an adatom and i an interstitial. The levels missed their lab check, by about 15% of the gap against 12 that were measured on substrates, and ordered those no better than chance. HSE06's type of doping was right in 24 of 26 cases. No formation energy was checked against a measurement."], "members": [{"member": "Ca_ad in MoS₂", "note": "The defect overlaps its images, so this value depends on the cell's size. In r²SCAN+rVV10 it moves by +0.22 eV from Γ to the zone's boundary. In r²SCAN+rVV10 and rev-vdW-DF2 a carrier spreads over the cell, unlike in HSE06.", "HSE06": 0.67, "r²SCAN+rVV10": 0.33, "rev-vdW-DF2": 0.38}, {"member": "Ca_ad in WS₂", "note": "A carrier spreads over the cell, so this value depends on the cell's size. In r²SCAN+rVV10 it moves by +0.19 eV from Γ to the zone's boundary. At the charge 0, r²SCAN+rVV10 has another shape or spin than HSE06, and rev-vdW-DF2 starts from that.", "HSE06": 1.2, "r²SCAN+rVV10": 0.89, "rev-vdW-DF2": 0.75}, {"member": "Ca_ad in WSe₂", "HSE06": 1.39, "r²SCAN+rVV10": 1.16, "rev-vdW-DF2": 0.97}, {"member": "Ca_ad in MoSe₂", "note": "At the charge 0, r²SCAN+rVV10 has another shape or spin than HSE06, and rev-vdW-DF2 starts from that.", "HSE06": 0.93, "r²SCAN+rVV10": 0.7, "rev-vdW-DF2": 0.64}, {"member": "Ca_ad in MoTe₂", "note": "At the charge 0, r²SCAN+rVV10 has another shape or spin than HSE06, and rev-vdW-DF2 starts from that.", "HSE06": 0.86, "r²SCAN+rVV10": 0.8, "rev-vdW-DF2": 0.87}, {"member": "Ca_ad in h-BN", "note": "At the charge 0, r²SCAN+rVV10 has another shape or spin than HSE06, and rev-vdW-DF2 starts from that.", "HSE06": 1.77, "r²SCAN+rVV10": 2.02, "rev-vdW-DF2": 1.66}, {"member": "Ca_ad in phosphorene", "note": "The defect overlaps its images, so this value depends on the cell's size. In r²SCAN+rVV10 it moves by +0.15 eV from Γ to the zone's boundary.", "HSE06": 0.09, "r²SCAN+rVV10": -0.28, "rev-vdW-DF2": -0.49}, {"member": "Ca_ad in HfS₂", "note": "A carrier spreads over the cell, so this value depends on the cell's size. In r²SCAN+rVV10 it moves by +0.14 eV from Γ to the zone's boundary.", "HSE06": -1.12, "r²SCAN+rVV10": -1.57, "rev-vdW-DF2": -1.72}, {"member": "Ca_ad in PtSe₂", "HSE06": -0.75, "r²SCAN+rVV10": -0.85, "rev-vdW-DF2": -0.78}, {"member": "Ca_ad in SnS₂", "HSE06": -1.87, "r²SCAN+rVV10": -2.02, "rev-vdW-DF2": -2.24}], "agreement": {"margin": 0.1, "all methods": {"on_each_member's_sign": {"agree": 9, "disagree": 0, "too_close_to_tell": 1}, "on_each_pair's_order": {"agree": 42, "disagree": 1, "too_close_to_tell": 2}}, "r²SCAN+rVV10 against HSE06": {"on_each_member's_sign": {"agree": 9, "disagree": 0, "too_close_to_tell": 1}, "on_each_pair's_order": {"agree": 43, "disagree": 0, "too_close_to_tell": 2}, "mean_difference": -0.199, "mean_absolute_difference_as_percent_of_the_mean_size": 23.4, "mean_absolute_difference_in_changes_between_members_as_percent_of_their_mean_size": 16.2}, "rev-vdW-DF2 against HSE06": {"on_each_member's_sign": {"agree": 9, "disagree": 0, "too_close_to_tell": 1}, "on_each_pair's_order": {"agree": 42, "disagree": 1, "too_close_to_tell": 2}, "mean_difference": -0.313, "mean_absolute_difference_as_percent_of_the_mean_size": 29.6, "mean_absolute_difference_in_changes_between_members_as_percent_of_their_mean_size": 18.3}}}, {"quantity": "the (+1/0) level, in eV above the middle of each method's own gap", "methods_and_checks": ["Plane-wave DFT, of single defects or pairs in free-standing monolayers, in cells of 72 to 252 sites at Γ, with no spin–orbit coupling. Each charge's lowest shape and spin was searched for, and charged cells are corrected to a lone defect. HSE06, r²SCAN+rVV10 and rev-vdW-DF2 are relaxed on their own lattices. The screened hybrid, whose exact exchange follows the sheet's screening, is a single point on HSE06's structure. X_Y is X on a site of Y, v a vacancy, ad an adatom and i an interstitial. The levels missed their lab check, by about 15% of the gap against 12 that were measured on substrates, and ordered those no better than chance. HSE06's type of doping was right in 24 of 26 cases. No formation energy was checked against a measurement."], "members": [{"member": "Ca_ad in MoS₂", "note": "HSE06's gap is 2.22 eV. The defect overlaps its images, so this value depends on the cell's size. In r²SCAN+rVV10 it moves by +0.18 eV from Γ to the zone's boundary. In the screened hybrid, r²SCAN+rVV10, rev-vdW-DF2 and r²SCAN+rVV10 with spin–orbit coupling a carrier spreads over the cell, unlike in HSE06.", "HSE06": 0.62, "screened hybrid": 0.63, "r²SCAN+rVV10": 0.47, "rev-vdW-DF2": 0.46}, {"member": "Ca_ad in WS₂", "note": "HSE06's gap is 2.36 eV. A carrier spreads over the cell, so this is a shallow, band-like level whose depth is mostly set by the cell's size, above all in the screened hybrid. In r²SCAN+rVV10 it moves by +0.19 eV from Γ to the zone's boundary. At the charge 0, r²SCAN+rVV10 has another shape or spin than HSE06, and rev-vdW-DF2 starts from that.", "HSE06": 0.64, "screened hybrid": 0.64, "r²SCAN+rVV10": 0.52, "rev-vdW-DF2": 0.36}, {"member": "Ca_ad in WSe₂", "note": "HSE06's gap is 2.08 eV.", "HSE06": 0.44, "screened hybrid": 0.54, "r²SCAN+rVV10": 0.4, "rev-vdW-DF2": 0.18}, {"member": "Ca_ad in MoSe₂", "note": "HSE06's gap is 1.98 eV. At the charge 0, r²SCAN+rVV10 has another shape or spin than HSE06, and rev-vdW-DF2 starts from that.", "HSE06": 0.34, "screened hybrid": 0.4, "r²SCAN+rVV10": 0.31, "rev-vdW-DF2": 0.25}, {"member": "Ca_ad in MoTe₂", "note": "HSE06's gap is 1.57 eV. At the charge 0, r²SCAN+rVV10 has another shape or spin than HSE06, and rev-vdW-DF2 starts from that.", "HSE06": 0.12, "screened hybrid": 0.2, "r²SCAN+rVV10": 0.19, "rev-vdW-DF2": 0.25}, {"member": "Ca_ad in h-BN", "note": "HSE06's gap is 5.67 eV. At the charge 0, r²SCAN+rVV10 has another shape or spin than HSE06, and rev-vdW-DF2 starts from that.", "HSE06": -0.49, "screened hybrid": -0.08, "r²SCAN+rVV10": -0.4, "rev-vdW-DF2": -0.47}, {"member": "Ca_ad in phosphorene", "note": "HSE06's gap is 1.60 eV.", "HSE06": -0.07, "screened hybrid": -0.11, "r²SCAN+rVV10": -0.2, "rev-vdW-DF2": -0.32}, {"member": "Ca_ad in HfS₂", "note": "HSE06's gap is 2.18 eV. A carrier spreads over the cell, so this is a shallow, band-like level whose depth is mostly set by the cell's size, above all in the screened hybrid. In r²SCAN+rVV10 it moves by +0.07 eV from Γ to the zone's boundary.", "HSE06": 0.78, "screened hybrid": 0.81, "r²SCAN+rVV10": 0.55, "rev-vdW-DF2": 0.36}, {"member": "Ca_ad in PtSe₂", "note": "HSE06's gap is 1.98 eV.", "HSE06": -0.13, "screened hybrid": -0.03, "r²SCAN+rVV10": -0.05, "rev-vdW-DF2": -0.14}, {"member": "Ca_ad in SnS₂", "note": "HSE06's gap is 2.52 eV.", "HSE06": 0.19, "screened hybrid": 0.21, "r²SCAN+rVV10": 0.17, "rev-vdW-DF2": 0.05}], "agreement": {"margin": 0.1, "all methods": {"on_each_member's_sign": {"agree": 6, "disagree": 0, "too_close_to_tell": 4}, "on_each_pair's_order": {"agree": 33, "disagree": 0, "too_close_to_tell": 12}}, "screened hybrid against HSE06": {"on_each_member's_sign": {"agree": 7, "disagree": 0, "too_close_to_tell": 3}, "on_each_pair's_order": {"agree": 37, "disagree": 0, "too_close_to_tell": 8}, "mean_difference": 0.077, "mean_absolute_difference_as_percent_of_the_mean_size": 22.3, "mean_absolute_difference_in_changes_between_members_as_percent_of_their_mean_size": 25.3}, "r²SCAN+rVV10 against HSE06": {"on_each_member's_sign": {"agree": 8, "disagree": 0, "too_close_to_tell": 2}, "on_each_pair's_order": {"agree": 38, "disagree": 0, "too_close_to_tell": 7}, "mean_difference": -0.048, "mean_absolute_difference_as_percent_of_the_mean_size": 25.1, "mean_absolute_difference_in_changes_between_members_as_percent_of_their_mean_size": 27.1}, "rev-vdW-DF2 against HSE06": {"on_each_member's_sign": {"agree": 8, "disagree": 0, "too_close_to_tell": 2}, "on_each_pair's_order": {"agree": 37, "disagree": 0, "too_close_to_tell": 8}, "mean_difference": -0.146, "mean_absolute_difference_as_percent_of_the_mean_size": 46.1, "mean_absolute_difference_in_changes_between_members_as_percent_of_their_mean_size": 41.2}}}, {"quantity": "the (0/-1) level, in eV above the middle of each method's own gap", "methods_and_checks": ["Plane-wave DFT, of single defects or pairs in free-standing monolayers, in cells of 72 to 252 sites at Γ, with no spin–orbit coupling. Each charge's lowest shape and spin was searched for, and charged cells are corrected to a lone defect. HSE06, r²SCAN+rVV10 and rev-vdW-DF2 are relaxed on their own lattices. The screened hybrid, whose exact exchange follows the sheet's screening, is a single point on HSE06's structure. X_Y is X on a site of Y, v a vacancy, ad an adatom and i an interstitial. The levels missed their lab check, by about 15% of the gap against 12 that were measured on substrates, and ordered those no better than chance. HSE06's type of doping was right in 24 of 26 cases. No formation energy was checked against a measurement."], "members": [{"member": "Ca_ad in MoS₂", "note": "No such level was found in or near the gap."}, {"member": "Ca_ad in WS₂", "note": "No such level was found in or near the gap."}, {"member": "Ca_ad in WSe₂", "note": "HSE06's gap is 2.08 eV. The defect overlaps its images, so this value depends on the cell's size. In r²SCAN+rVV10 it moves by +0.15 eV from Γ to the zone's boundary.", "HSE06": 1.29, "screened hybrid": 1.13, "r²SCAN+rVV10": 1.16}, {"member": "Ca_ad in MoSe₂", "note": "HSE06's gap is 1.98 eV. In HSE06 and the screened hybrid the perfect sheet's own level for trapped electrons is deeper than this one or within 0.2 eV of it, so in this step the defect holds them little better, if at all. At the charge 0, r²SCAN+rVV10 has another shape or spin than HSE06, and rev-vdW-DF2 starts from that.", "HSE06": 1.14, "screened hybrid": 1.2, "r²SCAN+rVV10": 1.11, "rev-vdW-DF2": 1.11}, {"member": "Ca_ad in MoTe₂", "note": "HSE06's gap is 1.57 eV. In HSE06 and the screened hybrid the perfect sheet's own level for trapped electrons is deeper than this one or within 0.2 eV of it, so in this step the defect holds them little better, if at all. At the charge 0, r²SCAN+rVV10 has another shape or spin than HSE06, and rev-vdW-DF2 starts from that.", "HSE06": 0.75, "screened hybrid": 0.78, "r²SCAN+rVV10": 0.78, "rev-vdW-DF2": 0.79}, {"member": "Ca_ad in h-BN", "note": "Its ion drifted away from the sheet."}, {"member": "Ca_ad in phosphorene", "note": "No such level was found in or near the gap."}, {"member": "Ca_ad in HfS₂", "note": "No such level was found in or near the gap."}, {"member": "Ca_ad in PtSe₂", "note": "HSE06's gap is 1.98 eV. The defect overlaps its images, so this value depends on the cell's size. In r²SCAN+rVV10 it moves by +0.16 eV from Γ to the zone's boundary. At the charge -1, r²SCAN+rVV10 has another shape or spin than HSE06, and rev-vdW-DF2 starts from that.", "HSE06": 1.1, "screened hybrid": 1.1, "r²SCAN+rVV10": 1.04, "rev-vdW-DF2": 0.94}, {"member": "Ca_ad in SnS₂", "note": "No such level was found in or near the gap."}], "agreement": {"margin": 0.1, "all methods": {"on_each_member's_sign": {"agree": 4, "disagree": 0}, "on_each_pair's_order": {"agree": 3, "disagree": 0, "too_close_to_tell": 3}}, "screened hybrid against HSE06": {"on_each_member's_sign": {"agree": 4, "disagree": 0}, "on_each_pair's_order": {"agree": 3, "disagree": 0, "too_close_to_tell": 3}, "mean_difference": -0.0175, "mean_absolute_difference_as_percent_of_the_mean_size": 5.8, "mean_absolute_difference_in_changes_between_members_as_percent_of_their_mean_size": 41.6}, "r²SCAN+rVV10 against HSE06": {"on_each_member's_sign": {"agree": 4, "disagree": 0}, "on_each_pair's_order": {"agree": 4, "disagree": 0, "too_close_to_tell": 2}, "mean_difference": -0.0475, "mean_absolute_difference_as_percent_of_the_mean_size": 5.8, "mean_absolute_difference_in_changes_between_members_as_percent_of_their_mean_size": 30.7}, "rev-vdW-DF2 against HSE06": {"on_each_member's_sign": {"agree": 3, "disagree": 0}, "on_each_pair's_order": {"agree": 2, "disagree": 0, "too_close_to_tell": 1}, "mean_difference": -0.05, "mean_absolute_difference_as_percent_of_the_mean_size": 7.7, "mean_absolute_difference_in_changes_between_members_as_percent_of_their_mean_size": 51.3}}}]}